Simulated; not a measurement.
{"formula": "Ti2FeGa2", "space_group": "I4_1/amd", "property": "orbital make-up of the electronic states", "method": {"name": "r²SCAN, with Löwdin's projections of the states", "program": "our DFT code", "known_error": "In our tests on 61 crystals, our DFT code and VASP agreed within 0.05 eV on a centre and 1 point on a share nine times in ten, but another choice of orbitals often changes a share by 10 to 60% of itself, and typically moves a centre by 0.1 eV, or by 0.3 for an early metal's d and 0.7 for a metal's p."}, "notes": ["Our DFT code projects the states on free atoms' orbitals, made orthogonal by Löwdin's method, and our own script averages over energy, so counts and shares are approximate.", "A shell's centre is the mean energy of the middle 80% of its filled states, over all its element's atoms, and its marks are the means around their 10% and 90% points. Its count includes its share of the bonds, so a formally empty shell has one too.", "Energies are from the Fermi level, and states are counted down to −12 eV, or −17 for Ti 3d, Ga 4s and Ga 4p. A shell may have gaps between its marks, so its centre is a mean and needn't be a level. Weight in a distant band can pull a mark far out, and the centre too.", "Densities of states are of both spins, and are converged to about 5%, except beside narrow peaks and in dips. Those at the Fermi level are averaged over about 0.1 eV, so beside a steep edge they take in its tail.", "The rest of the states lies in shells that aren't named, such as most elements' outer s, or in no orbital, as between the atoms. Most metals' empty p shells aren't projected on, so their neighbours' counts and shares take in part of that weight.", "The remaining notes are on the crystal's structure and ground state.", "r²SCAN puts the magnetic metals Cr, Fe and Co too low in energy beside many of their compounds, so one that has been made can seem unstable, most of all where that element is among its competing phases."], "caution": "The crystal's structure or ground state is in some doubt; see the notes after the results.", "values": {"filled_shells": {"Ti 3d": {"electrons_per_atom": 2.9, "centre_eV": -1.84, "lower_mark_eV": -4.6, "upper_mark_eV": -0.7}, "Fe 3d": {"electrons_per_atom": 7.0, "centre_eV": -1.77, "lower_mark_eV": -3.1, "upper_mark_eV": -0.8}, "Ga 4s": {"electrons_per_atom": 1.2, "centre_eV": -7.03, "lower_mark_eV": -9.1, "upper_mark_eV": -3.4}, "Ga 4p": {"electrons_per_atom": 2.5, "centre_eV": -2.97, "lower_mark_eV": -6.6, "upper_mark_eV": -0.9}}, "states_at_the_fermi_level_per_eV_per_atom": 0.17, "mean_states_per_eV_per_atom_in_ranges_from_the_fermi_level": {"−1.5 to 0 eV": 0.91, "−0.3 to 0 eV": 0.1, "0 to 0.3 eV": 0.33, "0 to 1.5 eV": 0.78}, "shares_at_the_fermi_level_percent": {"Ti 3d": 60, "Fe 3d": 27, "Ga 4p": 9, "the rest": 4}, "states_at_the_fermi_level_per_eV_per_atom_of_its_element": {"Ti 3d": 0.26, "Fe 3d": 0.23, "Ga 4s": 0.002, "Ga 4p": 0.037}}, "structure": {"origin_choice": 2, "cell": {"a": 4.084, "c": 18.213}, "sites": [["Ti", "8e", 0, 0.25, 0.0543], ["Fe", "4a", 0, 0.75, 0.125], ["Ga", "8e", 0, 0.25, 0.2007]], "relaxed_in": "r²SCAN", "starting_structure": "a calculated one from the Alexandria database"}, "ground_state": {"method": "r²SCAN", "program": "our DFT code", "energy_above_hull_meV_per_atom": 75, "magnetic_order": "ferrimagnetic", "kind_of_order_is_decided_in_this_method": false}, "notes_on_the_results": {"notes": ["Within 1.5 eV of the Fermi level the density of states, per eV and atom and averaged over about 0.1 eV, is highest (1.58) at −0.85 eV. It stays above half of that from −2.78 to −0.53 eV, which reaches beyond those 1.5 eV. Within 1.5 eV of the Fermi level it is lowest (0.093) at −0.15 eV.", "The remaining notes are on the crystal's structure and ground state.", "The magnetic order is undecided, since the lowest states are too close to rank with confidence. DFT often gives a metal weak moments that the real one lacks, so this one's may not be real."]}, "run_times": {"this_property": ["Our DFT code, r²SCAN single point with density of states (10 atoms, 9×9×9 k-mesh, 17×17×17 k-mesh for the density of states, spin-polarised): 77 s on 16 vCPUs (AMD EPYC)."]}}